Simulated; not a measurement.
{"formula": "YMnCrO5", "space_group": "P2_1/c", "property": "band gap", "method": {"name": "HSE06, without phonons or spin–orbit coupling", "program": "dft", "known_error": "In our tests on 44 magnetic insulators of 3d metals, HSE06 missed the measured gap, mostly an edge of absorption, by 0.7 eV on average, and was usually too wide."}, "notes": ["The least direct gap is taken within one spin.", "HSE06's band edges were sought on its k-mesh, at points where the ground state's bands lie at or near their edges, and where its own levels pointed to a narrower gap. So a place that symmetry doesn't fix is usually taken from those bands, and is only rough.", "HSE06 can hold up moments and open a false gap in a compound that is really a metal, as many with one d electron or a mixed valence are.", "Coordinates of k are in the reciprocal axes of the conventional cell.", "The remaining notes are on the crystal's structure and ground state.", "r²SCAN+U can choose the wrong magnetic order, or give one to a crystal that really has none.", "With a U, an order of the d orbitals can distort a crystal far more than it really does."], "structure": {"cell": {"a": 5.737, "b": 7.218, "c": 8.495, "beta": 90.14}, "sites": [["Y", "4e", 0.0026, 0.1356, 0.1728], ["Mn", "4e", 0.4967, 0.0913, 0.8497], ["Cr", "4e", 0.2535, 0.5054, 0.9967], ["O", "4e", 0.007, 0.1659, 0.4456], ["O", "4e", 0.241, 0.1093, 0.7081], ["O", "4e", 0.244, 0.6103, 0.7933], ["O", "4e", 0.2753, 0.5012, 0.5008], ["O", "4e", 0.4922, 0.6449, 0.0789]], "relaxed_in": "r²SCAN+U (U = 1.7 eV on Mn and 1 eV on Cr)", "starting_structure": "a calculated one from the Materials Project"}, "values": {"band_gap_eV": 1.71, "gap_type": "indirect, but nearly direct", "valence_top_at": "near k = (0.4, 0.36, 0.04)", "conduction_bottom_at": "zone-boundary point k = (0.5, 0, 0)", "least_direct_gap_eV": 1.74, "least_direct_gap_at": "zone-boundary point k = (0.5, 0, 0)", "sizes_of_the_largest_moments_within_atomic_spheres_μB": {"Mn": 3.26, "Cr": 1.78}}, "ground_state": {"method": "r²SCAN+U", "program": "dft", "energy_above_hull_meV_per_atom": 32, "band_gap_eV": 0.36, "magnetic_order": "ferromagnetic"}, "notes_on_the_results": {"notes": ["Both edges belong to the majority spin.", "The remaining notes are on the crystal's structure and ground state.", "The crystal's relaxation began in space group Pbam with 32 atoms in the primitive cell, and didn't keep that symmetry."]}, "run_times": {"this_property": ["HSE06 single point with band energies (32 atoms, 24 k-points, bands at 6 k-points, spin-polarised): 2.6 min on 16 vCPUs (AMD EPYC)."]}}